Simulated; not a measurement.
{"formula": "Dy2GeO5", "space_group": "C2/c", "property": "band gap under pressure", "method": {"name": "r²SCAN, from cells of slightly less and more volume with the shape and atoms relaxed, at 0 K", "program": "our DFT code", "known_error": "In our tests of r²SCAN on nine mostly stiff crystals without moments, the gap's dE/d ln V was on average 1.0 eV from the measured one and its dE/dP 7 meV per GPa, though a soft crystal's error per GPa can be many times that; none of those tests used our PAW files with 4f in the core."}, "notes": ["The remaining notes are on the crystal's structure and ground state.", "Dy is calculated as trivalent, with its 4f electrons held in the core, so their moment and levels are left out. Its PAW file is pslibrary's, regenerated with an added f projector that was set by agreement with VASP.", "The gap in r²SCAN is usually too narrow, but the 4f levels that are left out, above all Pr's and Tb's, can really lie inside a wide gap, and make the real one narrower still."], "caution": "Some of these results are doubtful; see the notes after them.", "values": {"gap_slope_with_pressure_meV_per_GPa": null, "gap_slope_with_log_volume_eV": null, "least_direct_gap_slope_with_log_volume_eV": null, "hydrostatic_bulk_modulus_GPa": 74.1}, "structure": {"cell": {"a": 14.886, "b": 6.802, "c": 10.418, "beta": 121.99}, "sites": [["Dy", "8f", 0.0347, 0.2422, 0.4628], ["Dy", "8f", 0.1367, 0.1324, 0.8354], ["Ge", "8f", 0.1848, 0.405, 0.3101], ["O", "8f", 0.0177, 0.0983, 0.8987], ["O", "8f", 0.0831, 0.5015, 0.1376], ["O", "8f", 0.1155, 0.2001, 0.32], ["O", "8f", 0.1965, 0.1537, 0.6742], ["O", "8f", 0.2042, 0.4292, 0.9505]], "relaxed_in": "r²SCAN", "starting_structure": "a calculated one from the Materials Project"}, "ground_state": {"method": "r²SCAN", "program": "our DFT code", "energy_above_hull_meV_per_atom": 2, "band_gap_eV": 4.7, "magnetic_order_without_4f_moments": "none"}, "notes_on_the_results": {"notes": ["With 2% less and more volume (steps of 0.02 in ln V), and the shape and atoms relaxed, the pressure changes by +1.45 and −1.51 GPa, which is a bulk modulus of 74.1 GPa. Each 1% of volume changes a by 0.07%, b by 0.46% and c by 0.40%, and the angles too.", "The r²SCAN gap changes by +32 meV when squeezed and by −61 meV when stretched. Those make no single slope. The squeezed side alone gives a dE/d ln V of −1.60 eV and the stretched side −3.03, and neither counts as a result.", "The least direct gap changes by +42 meV when squeezed and by −61 meV when stretched. Those make no single slope. The squeezed side alone gives a dE/d ln V of −2.09 eV and the stretched side −3.03, and neither counts as a result."]}, "run_times": {"this_property": ["Our DFT code, r²SCAN relaxation in a fixed cell, 9 runs (32 atoms, 100 k-points): from 20 s (1 step) to 51 s (5 steps) on 16 vCPUs (AMD EPYC), summing to 5.6 min.", "Our DFT code, r²SCAN single point with band energies, 3 runs (32 atoms, 24 k-points): from 12 s (bands at 28 k-points) to 15 s (bands at 49 k-points) on 16 vCPUs, summing to 41 s.", "Together these used 1.7 vCPU-hours."]}}